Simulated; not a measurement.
{"film": "amorphous InGaZnO₄ (cooled at 3 K/ps)", "defect": "one added H", "method": "Plane-wave PAW DFT in VASP 6.6.1, with the potentials In_d, Ga_d_GW, Zn, O and H, at 450 eV, in a periodic amorphous cell of about 72 metal atoms, made self-consistent at the one k-point (¼, ¼, ¼). Each run begins with a rough one in PBEsol, which in a charged cell gives a BRMIX warning, as it starts from neutral atoms. Every run is a single point at a structure that r²SCAN relaxed in our DFT code, in a cell that a learned potential had quenched. A defect's structure is a minimum from a search about one site. It needn't be the lowest there, nor its charge the stable one. The cell has one defect for about 100 O, and a uniform background cancels any charge. Its O are matched to the perfect film's by the least movement, which also names any vacant site, and a distance from the defect is from the nearest of that site and its H. The O K edge is the absorption of X-rays by one O's 1s electron, in the dipole approximation, as the mean of three polarisations. The cell is made self-consistent, without spin, with a whole 1s electron or half of one taken from that O and from the cell, in the meta-GGA r²SCAN or LAK. With that density held, the empty levels are found at four special k-points. A line's energy is its level, plus the cost in total energy of the whole hole in the same functional, plus one constant for each method, which puts crystalline ZnO's highest peak at 537.6 eV, the median of seven published spectra, which span 1.1 eV. Lines are Gaussians, 1 eV wide at half height, and there are no vibrations or excitations of a second electron. Everything is for 528 to 548 eV. The edge is where the cross-section first reaches 0.25 Mb, the mean energy is weighted by it, and a peak is a maximum that stands out by 3% of the highest. An initial-state shift is the depth of r²SCAN's 1s level with no hole, less the mean in the perfect cell. For that, the levels of the half of the atoms that lie furthest from the defect are aligned with the perfect cell's. The O is the hydroxyl's, or at a vacancy the one within 4 Å whose level the vacancy changes most, up or down. It's compared with the O at the same site of the perfect film. A film's spectrum would be the mean over all its O. The initial-state shifts aren't corrected for the charged defect's periodic images or background. In, Ga and Zn count as bonded to O within 2.65, 2.35 and 2.5 Å, and to H within 2.45, 2.2 and 2.25, and H to O within 1.3.", "film's_making": "The film is modelled by 8 cubic, periodic and stoichiometric cells of 168 atoms, with no surface and no hydrogen of their own. A learned potential cooled each from a melt, at 3 K/ps from 1,900 to 700 K, at no pressure. r²SCAN relaxed the cells to zero pressure, though a cube keeps a shear stress of about 1 GPa, and aged them: it put a vacancy (neutral, and +2) or a proton at each O, or a hydride beside each metal atom, relaxed, undid that and relaxed again, and kept any form that was over 0.04 eV lower with no O–O or metal–metal bond. A wider search can still find lower ones. A sputtered or ALD film isn't made so, and its structure may differ.", "known_errors": "At three sites in r²SCAN with a whole hole, a 3×3×3 mesh in place of the four k-points changed the cross-section by 1% on average, and moved the edge and peaks by at most 0.1 eV, though a faint peak can come or go. No larger cell was tried, and no second code has repeated a spectrum.", "lab_check": "Six measured peaks of crystalline β-Ga₂O₃, In₂O₃ and Mg(OH)₂ were compared with our nearest ones. On the scale that we had fixed beforehand, from the highest peaks of ZnO and MgO, r²SCAN's with a whole hole were 1.0 eV off on average, or 30% of the peaks' spacing, which misses our bar of 15%. That matched different peaks of MgO, so after seeing the spectra we set the scale here on ZnO alone. On it the miss is 0.5 eV (15%) with a whole hole in either functional, which is no fresh test. Half a hole does as well on the oxides, but gives no separate first peak in the hydroxide. The heights weren't checked, and we found no measured spectrum of a film like these or of a defect.", "series": "O K edges: added H atoms in amorphous InGaZnO₄ (cooled at 3 K/ps)", "cell": {"name": "cell 7, site 114", "atoms_with_no_defect": "In24 Ga24 Zn24 O96", "side_Å": 12.9, "film's_density_g/cm³": 5.88}, "charge": "+1", "hydrogen_is": "a hydroxyl", "atoms_within_4_Å_of_the_defect_or_described_below,_by_their_numbers_in_this_cell,_xyz_in_Å": "H 168: 0.00 0.00 0.00; O 120: -0.32 0.39 -0.86; O 155: 0.40 -0.53 1.58; Zn 62: 1.40 0.40 -1.87; Zn 65: -1.03 2.16 -0.11; O 82: 2.04 -1.23 -0.45; In 16: -1.48 -1.42 -1.40; Ga 30: 0.94 1.16 2.09; O 101: -2.46 -1.12 0.51; O 114: -0.48 -2.82 -0.15; O 142: 0.29 2.62 1.18; Ga 36: 1.88 -1.76 1.41; In 19: -1.12 -2.07 1.82; O 103: 2.64 1.50 1.43; O 154: 0.12 -2.02 -2.68; O 151: -2.73 1.93 0.99; O 93: 1.93 2.45 -1.58; In 4: 1.31 -3.20 -1.29; Ga 24: -3.66 0.25 0.59; O 132: -3.45 0.86 -1.21; In 0: 2.24 3.23 0.34", "about_this_form": ["The film doesn't go back once this defect is undone, so its changes include a lasting rearrangement."], "O": "atom 120", "is": "a hydroxyl's O", "neighbours_(and_how_many_O_each_metal_has)": "Zn at 2.00 Å (5 O), Zn at 2.05 Å (4 O), In at 2.21 Å (5 O); H at 1.001 Å", "from_the_defect_Å": 1.0, "in_the_perfect_film": "Zn at 1.96 Å (5 O), Zn at 2.01 Å (4 O), Zn at 2.09 Å (4 O), In at 2.13 Å (5 O)", "moved_from_there_Å": 0.82, "initial-state_shift_in_r²SCAN_eV": 0.83, "of_which_the_change_from_the_perfect_film_eV": 0.89, "absorption_in_the_perfect_film": {"cross-section_in_Mb_at_every_0.5_eV_from_528_eV": {"r²SCAN, whole hole": "0.00 0.00 0.00 0.00 0.00 0.01 0.03 0.10 0.22 0.37 0.58 0.89 1.23 1.35 1.16 0.92 0.79 0.72 0.68 0.75 0.72 0.54 0.40 0.44 0.57 0.59 0.50 0.43 0.45 0.44 0.35 0.29 0.29 0.30 0.33 0.37 0.37 0.34 0.33 0.36 0.38", "r²SCAN, half a hole": "0.00 0.00 0.00 0.00 0.01 0.03 0.07 0.15 0.25 0.36 0.54 0.80 1.07 1.30 1.28 1.12 0.99 0.89 0.97 1.06 0.88 0.61 0.53 0.63 0.74 0.72 0.60 0.55 0.57 0.55 0.46 0.39 0.36 0.37 0.40 0.43 0.41 0.38 0.39 0.40 0.41", "LAK, whole hole": "0.00 0.00 0.00 0.00 0.00 0.01 0.04 0.11 0.24 0.38 0.62 0.97 1.28 1.31 1.09 0.87 0.75 0.68 0.66 0.72 0.67 0.50 0.38 0.42 0.53 0.56 0.48 0.42 0.44 0.42 0.35 0.29 0.29 0.29 0.33 0.37 0.36 0.33 0.33 0.36 0.37"}, "peaks_in_eV_(and_Mb)": {"r²SCAN, whole hole": "534.4 (1.35), 537.7 (0.76), 540.3 (0.60), 545.7 (0.38)", "r²SCAN, half a hole": "534.7 (1.33), 537.4 (1.06), 540.2 (0.75), 545.6 (0.43)", "LAK, whole hole": "534.3 (1.34), 537.6 (0.73), 540.3 (0.56), 545.6 (0.37)"}, "edge_eV": {"r²SCAN, whole hole": 532.09, "r²SCAN, half a hole": 532.01, "LAK, whole hole": 532.05}, "mean_energy_eV": {"r²SCAN, whole hole": 538.37, "r²SCAN, half a hole": 538.59, "LAK, whole hole": 538.31}}, "absorption_with_the_defect": {"cross-section_in_Mb_at_every_0.5_eV_from_528_eV": {"r²SCAN, whole hole": "0.00 0.00 0.00 0.00 0.00 0.00 0.00 0.00 0.00 0.02 0.05 0.14 0.26 0.42 0.63 0.85 0.96 0.97 1.07 1.40 1.70 1.51 1.32 1.18 0.92 0.73 0.60 0.48 0.39 0.38 0.41 0.43 0.40 0.35 0.31 0.31 0.33 0.37 0.37 0.32 0.27", "r²SCAN, half a hole": "0.00 0.00 0.00 0.00 0.00 0.00 0.00 0.01 0.02 0.04 0.09 0.17 0.25 0.37 0.52 0.65 0.74 0.80 0.82 0.93 1.09 1.24 1.39 1.49 1.46 1.38 1.20 0.90 0.70 0.65 0.66 0.59 0.51 0.44 0.43 0.43 0.47 0.48 0.42 0.36 0.31", "LAK, whole hole": "0.00 0.00 0.00 0.00 0.00 0.00 0.00 0.00 0.00 0.02 0.05 0.13 0.25 0.40 0.62 0.85 0.97 0.96 1.04 1.37 1.72 1.54 1.30 1.16 0.89 0.69 0.58 0.46 0.38 0.36 0.38 0.41 0.40 0.36 0.33 0.31 0.31 0.35 0.36 0.32 0.28"}, "peaks_in_eV_(and_Mb)": {"r²SCAN, whole hole": "538.0 (1.70), 543.4 (0.43), 546.7 (0.38)", "r²SCAN, half a hole": "539.6 (1.49), 546.3 (0.49)", "LAK, whole hole": "538.0 (1.73), 546.8 (0.37)"}, "edge_eV": {"r²SCAN, whole hole": 533.95, "r²SCAN, half a hole": 534.0, "LAK, whole hole": 534.01}, "mean_energy_eV": {"r²SCAN, whole hole": 539.45, "r²SCAN, half a hole": 540.18, "LAK, whole hole": 539.45}}, "change_from_the_perfect_film_eV": {"edge": {"r²SCAN, whole hole": 1.86, "r²SCAN, half a hole": 1.99, "LAK, whole hole": 1.96}, "mean energy": {"r²SCAN, whole hole": 1.08, "r²SCAN, half a hole": 1.59, "LAK, whole hole": 1.15}}, "run_times": ["r²SCAN ground state, with core levels and field gradients, in VASP, 2 runs (168 to 169 atoms): 714 to 1,044 s each on 16 vCPUs (Intel Xeon).", "r²SCAN single point with a core hole, and its absorption at that density, in VASP, 2 runs (168 to 169 atoms): 2,255 to 2,854 s each on 16 vCPUs (AMD EPYC, Intel Xeon).", "r²SCAN single point with half a core hole, and its absorption at that density, in VASP, 2 runs (168 to 169 atoms): 2,916 to 3,015 s each on 16 vCPUs (Intel Xeon).", "LAK single point with a core hole, and its absorption at that density, in VASP, 2 runs (168 to 169 atoms): 2,317 to 3,268 s each on 16 vCPUs (AMD EPYC).", "LAK ground state, with core levels and field gradients, in VASP, 2 runs (168 to 169 atoms): 915 to 1,050 s each on 16 vCPUs (AMD EPYC, Intel Xeon)."]}